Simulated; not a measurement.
{"step": "Ru(CH2CHCHCH2)(PhEt)* → Ru(CH2CHCHCH)(PhEt)* + H*", "covered_by": "CO*, 12 in the cell, or 7.5 a nm²", "abbreviations": {"PhEt": "ethylbenzene, C8H10"}, "face": "Ru(0001)", "about": "Part of a network of reactions for the thermal atomic layer deposition of Ru on itself. The slab was cut from the crystal at rev-vdW-DF2's lattice (a = 2.711, c = 4.276 Å), and is 6.4 Å thick, with its lowest 50% of atoms held. In rev-vdW-DF2's tests of this slab with Cl, CO and an adatom, a finer k-mesh than the energies' moved an energy of adsorption by up to 0.01 eV (0.5%), a wider cell (where the site was the same) by 0.01 eV (0.6%), and more held layers by 0.07 eV (3.3%), where the percentages are of those energies' mean size.", "method": "Plane-wave PAW DFT in our DFT code. rev-vdW-DF2 made the structures and vibrations, from starts that learned potentials proposed, and r²SCAN+rVV10, optB88-vdW and RPBE are single points on those structures. optB88-vdW is close kin to rev-vdW-DF2, so their agreement shows little. RPBE has no dispersion, so it binds large fragments too weakly, to the slab and to each other. A star marks what is adsorbed. Energies are electronic, with no zero-point energy unless they say so. PET-MAD ran with D3 dispersion. The slab is Ru100, with its lowest 50 atoms held, in a cell of 1.59 nm² by 25 Å, with a dipole correction. Its k-mesh is 2×2 shifted for structures and 3×3 shifted for energies, which are extrapolated from a Gaussian smearing of 0.2 eV. Each energy had a search for lower electronic states. rev-vdW-DF2's also tested for a magnet, and the other methods have spin only where it found one. In a bond or a structure the slab's atoms are marked (s) and the layer's (l), and z is from the slab's highest atom under the layer alone. Atoms count as bonded within 1.22 times the sum of their covalent radii plus 0.1 Å, and hollows of different stacking aren't told apart. Wavenumbers are with the slab held still, so by the reduced mass the stretch of a bond to one of its atoms is too low, by up to about half where that atom is much the lighter. The layer is held still too, so the stretch of a heavy atom's bond to one of its light atoms can be several times too low. The layer's copies are spectators, and whatever the equation names is added to them. Every structure has that same count, which stay whole on the slab but are arranged anew, and its energy is taken against the layer alone, as its own search arranged it, which needn't be the lowest way. What is added can squeeze the spectators into the rest of a small cell, which can cost more than on a wide face at this coverage. Only a metal atom that is added, bare or in a complex, may bond to spectators, and not if one of its ligands is their like. Any other bond to one counts as another species, and so as another step. Whether such a layer would form, or last at a process's temperature, isn't tested here. Each reactant and product is at its lowest found, in a cell of its own with the whole layer. But Ru(CH2CHCHCH2)(PhEt)* was sought by landing the free molecule, so a lower form may lie behind a barrier. A path may pass through such a form, and the values still count from the given one.", "the_layer_alone_in_rev-vdW-DF2": {"copies_by_their_bonds": {"C to 1 Ru": 9, "C to 3 Ru": 3}}, "search": "The learned potential PET-MAD began 18 scans and 40 guesses with the bonds half made, tried tops in 64 further arrangements of the spectators, and refined the lowest. A further search put DFT's top on the clean face among the spectators. DFT tried only the lowest few paths, and a lower one may exist. Moves between sites, of the spectators too, are taken to be faster than the step.", "known_errors": ["Against 15 barriers of small molecules on Ru, Rh, Ir and NiAl, derived from measurements (three are those of functionals that match molecular beams, one of them RPBE), the mean absolute error was 0.41 eV (46% of the mean size) in rev-vdW-DF2, 0.50 (55%) in r²SCAN+rVV10, 0.35 (39%) in optB88-vdW and 0.16 (18%) in RPBE. On average rev-vdW-DF2 put the 7 from the gas 0.56 eV (77%) too low, the 5 splittings on the surface 0.29 eV (31%) too low and the 3 recombinations 0.28 eV (22%) too high. In rev-vdW-DF2, 29 differences between them of over 0.2 eV (0.87 on average) were 58% off, and 86% had the right sign. So rev-vdW-DF2 missed our pass mark (0.2 eV and 25%, with differences under 50% off and 85% right in sign). RPBE met it. Trends between faces are barely tested. No measured case had a halogen, a precursor or a large ligand, or was on Mo or a silicide.", "In all 26 whole reactions that were checked against tabulated enthalpies (of metal halides, carbonyls and RuO₄), all four methods put the way from the gaseous precursor to the film too far uphill, by a mean 1.6 to 1.9 eV a molecule (47% to 57% of the mean size). Their spread doesn't show this error, and how it's shared among the steps is unknown.", "That check is of clean faces. Among spectators only two values were checked, water's binding among O on Ru and CO's barrier to burning among O on Rh (with 0.44 of a layer, against the measured 0.5), and the mean absolute error was 0.18 eV (20% of the mean size) in rev-vdW-DF2, 0.33 (37%) in r²SCAN+rVV10, 0.18 (21%) in optB88-vdW and 0.27 (30%) in RPBE. These are too few for a pass.", "A lower arrangement may exist. A fragment that is no step's reactant has seldom had such a start.", "Of 161 random states and tops on covered faces, a search twice as long from another seed found one lower by over 0.1 eV for 29 (18%), by 1.12 eV at most, and only a higher one for 25. It found one for 1 of the 2 that had none.", "In 14 random cases with no spin in the narrower cells, VASP's r²SCAN+rVV10 gave the saddles' heights over their two ends within 0.008 eV of this program's on average (1.0% of their mean size), and 0.04 eV at worst."], "outcome": "The top is a saddle that was converged on DFT's forces, with a negative curvature along its mode. DFT relaxations from its two sides gave the structures before and after it. Those could stop at 0.05 eV/Å, so either may be a shelf and no true minimum.", "top_above_the_reactants_eV": {"covered": {"rev-vdW-DF2": 0.49, "r²SCAN+rVV10": 0.54, "optB88-vdW": 0.56, "RPBE": 0.38, "range": "0.18 eV, 37% of their mean size (0.07 eV without RPBE)"}, "clean": {"rev-vdW-DF2": 0.45, "r²SCAN+rVV10": 0.45, "optB88-vdW": 0.56, "RPBE": 0.59}}, "top_above_the_free_molecule_eV": {"covered": {"rev-vdW-DF2": -1.68, "r²SCAN+rVV10": -2.13, "optB88-vdW": -1.35, "RPBE": 3.44, "range": "5.57 eV, 259% of their mean size (0.78 eV without RPBE)", "signs": "differ, but only by RPBE's"}, "clean": {"rev-vdW-DF2": -3.07, "r²SCAN+rVV10": -3.56, "optB88-vdW": -2.86, "RPBE": -0.15}}, "rise_of_the_top_from_the_clean_face_eV": {"rev-vdW-DF2": 1.39, "r²SCAN+rVV10": 1.43, "optB88-vdW": 1.51, "RPBE": 3.59, "range": "2.20 eV, 111% of their mean size (0.12 eV without RPBE)", "signs": "agree"}, "entrance": "PET-MAD pressed the molecule through the layer onto the slab and lifted it off in several ways, and DFT relaxed only the highest point of the lowest one or two, with the height of its centre held and springs that keep its bonds from stretching far, which can raise it. A point whose layer then moved by over 0.8 Å is passed over, so the easiest way in may be lower. It lay 2.5 Å from the slab, and at -0.71 eV against the free molecule in rev-vdW-DF2. So no clear barrier over the gas was seen, but the potential may hide one further in. In rev-vdW-DF2 it takes 1.1 eV/Å to hold it there, so it's on a steep slope, and the top lies elsewhere. The layer moved by up to 0.8 Å in that relaxation, so a point further in may lie higher.", "rates": {"about": "By transition-state theory, at kT/h over the highest in free energy of the top and the two sides, with no tunnelling, diffusion or count of equivalent paths. Where two fragments meet, a constant is per site, and is to be multiplied by both coverages. The adsorbate's atoms vibrate harmonically on a rigid slab, with imaginary modes and those under 50 cm⁻¹ raised to that, which understates the entropy of what is loosely bound. They leave out the layer's own vibrations and the entropy of its arrangements. The products apart have no energy here, so no rise to them is counted.", "°C": [200, 300, 400], "forward": {"rev-vdW-DF2_zero_point_change_to_the_top_eV": -0.23, "rev-vdW-DF2_prefactor_over_the_top_at_300_°C_per_s": "2.6e+13", "log10_rate_constant_per_s": {"rev-vdW-DF2": [10.6, 11.2, 11.6], "r²SCAN+rVV10": [10.0, 10.7, 11.2], "optB88-vdW": [9.8, 10.5, 11.0], "RPBE": [11.7, 12.1, 12.4], "range": [1.9, 1.6, 1.4], "range_without_RPBE": [0.8, 0.7, 0.6]}}, "from_the_gas": {"about": "Of an ideal gas that is trapped at every collision, and then either leaves or takes this step, on 15 sites a nm². It assumes a free way to where the path begins, which may be a ready hole in the layer, so the real chance may be orders of magnitude lower.", "collisions_per_site_and_s_at_10_Pa": [5000.0, 4500.0, 4200.0], "log10_chance_per_collision_if_the_way_in_is_free": {"rev-vdW-DF2": [0.0, 0.0, 0.0], "r²SCAN+rVV10": [0.0, 0.0, 0.0], "optB88-vdW": [0.0, 0.0, 0.0], "RPBE": [-41.7, -35.5, -31.1], "range": [41.7, 35.5, 31.1], "range_without_RPBE": [0.0, 0.0, 0.0]}}}, "in_rev-vdW-DF2": {"apart": {"Ru(CH2CHCHCH2)(PhEt)*": "Ru to 3 Ru; C to 1 Ru (×4); C to 2 Ru", "H*": "H to 3 Ru"}, "along_the_path": {"before": {"eV_against_the_top_on_the_structures_mesh": -0.27, "parting_C9–H11_Å": 1.17, "bonded": "Ru to 3 Ru; C to 2 Ru; H to 1 Ru; C to 1 Ru (×3)"}, "top": {"eV_against_the_top_on_the_structures_mesh": 0.0, "parting_C9–H11_Å": 1.57, "bonded": "Ru to 3 Ru; C to 3 Ru; H to 1 Ru (×2); C to 1 Ru (×3)"}, "after": {"eV_against_the_top_on_the_structures_mesh": -0.55, "parting_C9–H11_Å": 2.62, "bonded": "Ru to 3 Ru; C to 3 Ru; H to 1 Ru; H to 3 Ru; C to 1 Ru (×3)"}}, "at_the_top": {"bonds_to_the_slab_Å": {"Ru1–Ru(s)": [2.46, 2.75, 2.92], "C9–Ru(s)": [2.07, 2.16, 2.43], "H10–Ru(s)": [1.95], "H11–Ru(s)": [1.64], "C24–Ru(s)": [2.39], "C26–Ru(s)": [2.35], "C28–Ru(s)": [2.18]}, "own_bonds_Å": {"Ru1–C2": 2.27, "Ru1–C5": 2.18, "C2–C5": 1.4, "Ru1–C7": 2.13, "C5–C7": 1.44, "C7–C9": 1.49, "C9–H10": 1.17, "C12–C16": 1.54, "Ru1–C19": 2.52, "C16–C19": 1.5, "Ru1–C20": 2.15, "C19–C20": 1.42, "Ru1–C22": 2.14, "C20–C22": 1.43, "C22–C24": 1.45, "C24–C26": 1.43, "C19–C28": 1.48, "C26–C28": 1.45}, "bader_charge_e": 0.01, "bader_charges_e": {"Ru1": 0.47, "C2": -0.1, "C5": -0.06, "C7": -0.08, "C9": -0.32, "C12": 0.02, "C16": 0.05, "C19": -0.05, "C20": -0.09, "C22": -0.08, "C24": -0.11, "C26": -0.14, "C28": -0.12}, "work_function_eV": {"the_layer_alone": 6.45, "with_it": 5.42}, "wavenumbers_cm-1": "739i 75 90 93 110 128 131 144 154 190 198 205 216 248 274 298 339 359 377 411 422 462 477 499 503 526 574 582 616 634 683 713 770 800 818 820 840 861 874 890 896 923 932 946 956 965 993 997 1027 1043 1079 1128 1147 1167 1213 1217 1237 1245 1266 1315 1328 1348 1363 1368 1379 1384 1392 1439 1446 1453 1460 1987 2253 2625 2897 2946 2950 2980 3009 3012 3018 3042 3055 3066 3091 3111 3133", "to_the_nearest_spectators_Å": ["H25–O(l) 1.98", "H29–O(l) 2.23", "H27–C(l) 2.45"], "structure_Å": "Ru1 0.00 0.00 2.05; C2 0.27 -2.09 2.89; H3 -0.53 -2.53 3.47; H4 0.63 -2.71 2.06; C5 1.13 -1.16 3.50; H6 0.97 -0.92 4.56; C7 1.99 -0.26 2.79; H8 2.40 0.54 3.42; C9 2.69 -0.45 1.49; H10 3.71 -0.96 1.72; H11 3.13 1.07 1.54; C12 1.07 4.21 4.12; H13 2.01 4.76 4.20; H14 0.26 4.93 3.95; H15 0.88 3.71 5.09; C16 1.16 3.17 3.00; H17 2.00 2.49 3.20; H18 1.42 3.72 2.05; C19 -0.11 2.40 2.79; C20 -0.43 1.34 3.67; H21 0.18 1.16 4.56; C22 -1.58 0.53 3.39; H23 -1.90 -0.25 4.08; C24 -2.55 1.02 2.43; H25 -3.53 0.55 2.50; C26 -2.46 2.37 1.95; H27 -3.40 2.94 2.04; C28 -1.21 3.09 2.08; H29 -1.30 4.14 2.39; Ru(s) 1.58 -1.33 -0.02; Ru(s) 0.28 1.07 -0.15; Ru(s) -1.11 -1.40 -0.05; Ru(s) 4.30 -1.35 -0.09; Ru(s) 2.95 1.01 -0.08; Ru(s) -2.40 0.99 0.04; Ru(s) -1.07 3.32 -0.09; O(l) -5.23 -0.46 2.55; O(l) -0.99 6.35 2.54; C(l) -3.76 5.30 1.52"}}, "notes": ["In RPBE the reactant lies above the free molecule at this structure, so barriers and rates from that state mean little there."], "doubts": ["Some of these results are doubtful; see the notes after them."], "notes_on_the_results": {"doubts": ["Ru(CH2CHCHCH2)(PhEt)* has a ring that lies on the surface, and holds its Ru by only one carbon, so it's well on the way to splitting.", "In rev-vdW-DF2 1 of 6 starts of Ru(CH2CHCHCH2)(PhEt)* didn't stay as they were. The lowest of those became Ru(CH2CHCHCH2)* + PhEt*, 0.72 eV below the given state, which may be short-lived.", "Ru(CH2CHCHCH2)(PhEt)* on the clean face is 0.16 eV higher in rev-vdW-DF2 in the lowest pose found with no bond past the usual limit."]}, "run_times": ["a search for a fragment's layers with the learned potential PET-MAD (162 atoms): 6,387 s on 16 vCPUs (Intel Xeon).", "anneals by molecular dynamics, and relaxations with a learned potential, and not DFT (124 atoms): 108 s on one shared H100.", "relaxations with a learned potential, and not DFT (124 atoms): 2 s on one shared H100.", "rev-vdW-DF2 relaxation of a slab in our DFT code, 4 runs (124 atoms): 232 to 694 s each on 16 vCPUs (AMD EPYC).", "rev-vdW-DF2 single point on a slab in our DFT code, with a search for lower electronic states, 3 runs (124 to 153 atoms): 62 to 3,045 s each on 16 vCPUs (AMD EPYC, Intel Xeon).", "a search for a fragment's poses with the learned potential PET-MAD (129 atoms): 1,349 s on 16 vCPUs (AMD EPYC).", "a search for a step's saddles with the learned potential PET-MAD, 3 runs (129 to 153 atoms): 723 to 2,137 s each on 16 vCPUs (AMD EPYC, Intel Xeon).", "a search for a fragment's poses among spectators with the learned potential PET-MAD (153 atoms): 3,150 s on 16 vCPUs (Intel Xeon).", "rev-vdW-DF2 search for a saddle and its ends in our DFT code, with the learned potential PET-MAD choosing the steps, 2 runs (153 atoms): 1,914 to 2,147 s each on 16 vCPUs (AMD EPYC).", "r²SCAN+rVV10 single point on a slab in our DFT code, with a search for lower electronic states, 2 runs (124 to 153 atoms): 342 to 516 s each on 16 vCPUs (AMD EPYC, Intel Xeon).", "optB88-vdW single point on a slab in our DFT code, with a search for lower electronic states, 2 runs (124 to 153 atoms): 107 to 225 s each on 16 vCPUs (AMD EPYC).", "RPBE single point on a slab in our DFT code, with a search for lower electronic states, 2 runs (124 to 153 atoms): 226 to 328 s each on 16 vCPUs (Intel Xeon).", "rev-vdW-DF2 force constants of an adsorbate by finite differences in our DFT code, 5 runs (153 atoms): 1,622 to 3,556 s each on 16 vCPUs (AMD EPYC, Intel Xeon)."]}